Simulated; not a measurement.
{"material": "amorphous Hf₅₁La₄₀Y₉ oxide", "family": "amorphous high-κ oxides", "design": {"base": "Hf", "second": "La", "second_percent": 40, "third": "Y", "third_percent": 9, "fourth": null, "fourth_percent": 0, "nitrogen": 0}, "nominal_atomic_percent": {"Hf": 18.51, "La": 14.52, "O": 63.7, "Y": 3.27}, "method": "One cell of this glass, which learned potentials quenched from the melt and DFT then relaxed. One cell's values scatter about the glass's. Springs kept the hot anions from pairing. So fast a quench leaves more disorder than a real glass has, and the composition may really crystallise or unmix. VASP then calculated the cells in r²SCAN+rVV10 at one k-point, without spin. A cell counts as relaxed if no force is over 0.15 eV/Å. A learned potential proposes how the ions follow a strain or a field, and directions in which it slides are pinned. That can leave one cell's modulus a fifth too high. The moduli are Voigt's averages, an upper bound. Neighbours are counted within 1.32 times the cation's usual distance to its three nearest anions, and their means are over the cations. The mean bond length averages each kind of bond's median. The formation energy is from the elements' crystals and molecules, whose runs had their own cutoff and k-meshes, with no correction. The electrons' responses are plain r²SCAN's. The spectrum is of independent electrons on a finer mesh, with the empty bands raised by HSE06's shift. Tauc's line is fitted where α is 30,000 to 200,000 per cm, and no gap is given where it ends well below the cells' lowest transitions. The index is at 633 nm, from ε∞ in a finite field, with that spectrum's dispersion.", "check_against_measurements": {"summary": "Against measurements on dense films and bulk glasses of oxides and oxynitrides, this method's mean error, and its root-mean-square error in a change, were: density 1% low and 5% (45 cases); Young's modulus 18% low and 21% (29 cases); index 1% high and 3% (34 cases); dielectric constant κ 3% low and 37% (76 cases); Tauc gap 13% low and 23% (31 cases, and 1 with no value). Over amorphous materials of all sorts, they were 1% high and 2% for 50 bond lengths, and 1% high and 13% for 53 coordination numbers. No formation energy or thermal conductivity was compared.", "properties": {"density": {"bar": "met", "least_change_taken_as_resolved": "12%"}, "Young's modulus": {"bar": "missed, with an error in a change of 21% (23% among films), against a bar of 11% and 64% for predicting no change", "least_change_taken_as_resolved": "26%"}, "refractive index": {"bar": "missed, with an error in a change of 4.1% among films, against a bar of 3.5% and 19% for predicting no change", "least_change_taken_as_resolved": "7%"}, "dielectric constant κ": {"bar": "missed, with an error in a change of 37% (45% among films), against a bar of 15% and 90% for predicting no change", "least_change_taken_as_resolved": "57%"}, "Tauc gap": {"bar": "missed, with an error in a change of 23%, against a bar of 9% and 39% for predicting no change", "least_change_taken_as_resolved": "26%"}, "mean bond length": {"bar": "missed, with an error in a change of 2.7% among films, against a bar of 2% and 22% for predicting no change", "least_change_taken_as_resolved": "4%"}, "mean coordination number": {"bar": "missed, with an error in a change of 13% (15% among films), against a bar of 10% and 69% for predicting no change", "least_change_taken_as_resolved": "17%"}}}, "known_limit": "In the comparison with measurements, five of nine films with much La or Zr had a calculated κ of 1.6 to 1.8 times the measured one, though two of LaLuO₃ had a third too little. So a rise in κ that comes from adding either may not be real.", "atoms_in_the_cell": {"Hf": 19, "La": 15, "O": 65, "Y": 3}, "density_g_per_cm3": 7.931, "youngs_modulus_gpa": 121.817, "mean_coordination": 6.676, "mean_bond_length_angstrom": 2.296, "formation_energy_ev_per_atom": -3.789, "static_dielectric_constant": 23.2, "refractive_index": 2.087, "tauc_gap_ev": 5.396, "bulk_modulus_gpa": 120.177, "shear_modulus_gpa": 45.759, "electronic_dielectric_constant": 4.231, "hse06_gap_between_levels_at_gamma_ev": 5.262, "failures": [], "structure_from_the_learned_potential": {"cubic_cell_side_angstrom": 11.281, "positions_angstrom": {"Hf": [[0.82, 6.188, 9.742], [1.696, 7.662, 4.172], [9.957, 1.988, 6.164], [9.519, 4.871, 0.246], [7.111, 7.167, 0.269], [3.802, 7.208, 1.331], [8.756, 2.62, 2.6], [7.699, 0.575, 8.099], [3.389, 10.148, 2.773], [6.201, 8.305, 3.44], [6.9, 2.918, 5.884], [4.216, 7.226, 9.164], [6.975, 6.71, 6.296], [3.56, 1.603, 0.946], [5.995, 0.723, 3.273], [8.609, 10.147, 2.101], [1.34, 8.11, 7.135], [3.48, 2.436, 4.494], [3.431, 4.508, 10.746]], "La": [[8.8, 6.004, 3.362], [1.92, 10.382, 10.131], [1.273, 4.559, 2.296], [0.358, 0.599, 3.148], [10.882, 5.458, 6.047], [1.707, 0.08, 6.416], [5.578, 10.126, 10.821], [0.473, 2.576, 9.146], [11.23, 8.079, 1.331], [8.109, 4.488, 8.521], [9.294, 9.437, 5.284], [3.725, 5.076, 6.7], [4.923, 9.59, 6.546], [9.381, 8.444, 9.077], [4.393, 1.802, 8.571]], "O": [[9.652, 0.888, 1.791], [8.932, 6.736, 5.531], [1.675, 2.736, 3.681], [6.281, 4.77, 6.56], [0.208, 3.094, 6.822], [11.248, 6.282, 3.715], [5.149, 7.497, 10.936], [8.267, 8.338, 3.298], [6.506, 6.329, 4.271], [4.08, 4.403, 4.471], [0.14, 8.277, 5.492], [8.013, 1.199, 6.154], [3.355, 9.165, 0.892], [2.232, 3.092, 0.462], [1.947, 6.888, 2.251], [2.958, 0.366, 4.326], [2.696, 9.007, 5.885], [0.861, 9.781, 8.014], [0.36, 8.127, 10.371], [7.34, 3.356, 3.969], [8.843, 3.776, 6.338], [0.347, 0.691, 10.5], [10.29, 9.818, 3.068], [4.533, 5.117, 9.119], [6.703, 2.535, 8.055], [8.597, 10.068, 7.681], [6.766, 9.196, 1.509], [2.771, 6.526, 10.806], [1.531, 9.436, 3.213], [5.883, 6.787, 1.938], [8.024, 6.698, 8.007], [3.96, 8.05, 3.306], [9.046, 6.812, 1.045], [7.119, 1.569, 1.734], [4.84, 0.044, 1.7], [3.382, 2.687, 6.516], [3.918, 5.094, 1.393], [5.724, 11.235, 7.976], [11.138, 6.864, 7.947], [3.869, 0.49, 10.539], [7.635, 4.237, 1.617], [10.329, 4.935, 9.58], [1.921, 6.299, 5.721], [9.51, 9.824, 0.28], [3.975, 9.223, 8.995], [4.776, 2.93, 10.862], [4.562, 2.429, 2.625], [2.196, 0.316, 1.634], [6.754, 8.622, 5.514], [0.171, 5.722, 0.413], [7.753, 11.116, 3.664], [5.128, 7.253, 7.283], [10.891, 0.215, 5.573], [7.589, 5.399, 10.621], [5.216, 10.144, 3.927], [10.152, 4.052, 2.047], [5.479, 1.654, 5.034], [2.409, 6.881, 8.334], [1.88, 4.422, 9.383], [9.985, 2.32, 4.157], [2.188, 0.97, 8.432], [7.407, 8.524, 10.176], [9.586, 1.514, 8.338], [9.103, 2.923, 10.942], [7.371, 0.672, 10.175]], "Y": [[6.92, 2.762, 11.258], [5.582, 4.649, 2.902], [9.571, 0.674, 10.867]]}}, "structure_relaxed_by_dft": {"cubic_cell_side_angstrom": 11.24, "positions_angstrom": {"Hf": [[0.832, 6.164, 9.706], [1.677, 7.634, 4.163], [9.912, 1.971, 6.139], [9.502, 4.851, 0.251], [7.093, 7.146, 0.276], [3.794, 7.182, 1.325], [8.723, 2.592, 2.59], [7.665, 0.565, 8.061], [3.375, 10.118, 2.763], [6.175, 8.273, 3.431], [6.862, 2.91, 5.871], [4.213, 7.204, 9.129], [6.943, 6.684, 6.278], [3.547, 1.601, 0.949], [5.976, 0.741, 3.268], [8.573, 10.115, 2.071], [1.334, 8.084, 7.112], [3.457, 2.434, 4.491], [3.422, 4.495, 10.71]], "La": [[8.771, 5.985, 3.35], [1.91, 10.354, 10.112], [1.279, 4.543, 2.296], [0.358, 0.589, 3.128], [10.838, 5.428, 6.043], [1.689, 0.089, 6.415], [5.559, 10.084, 10.759], [0.463, 2.586, 9.133], [11.2, 8.055, 1.342], [8.1, 4.467, 8.497], [9.254, 9.405, 5.259], [3.689, 5.053, 6.703], [4.908, 9.563, 6.504], [9.372, 8.411, 9.052], [4.377, 1.81, 8.554]], "O": [[9.604, 0.867, 1.77], [8.901, 6.708, 5.516], [1.65, 2.713, 3.668], [6.241, 4.75, 6.541], [0.207, 3.077, 6.799], [11.199, 6.273, 3.693], [5.139, 7.473, 10.9], [8.238, 8.306, 3.264], [6.479, 6.299, 4.262], [4.028, 4.402, 4.451], [0.124, 8.258, 5.483], [7.976, 1.184, 6.121], [3.333, 9.131, 0.879], [2.207, 3.085, 0.449], [1.953, 6.862, 2.25], [2.934, 0.368, 4.31], [2.686, 8.99, 5.862], [0.828, 9.744, 8.001], [0.385, 8.097, 10.335], [7.284, 3.291, 3.941], [8.801, 3.761, 6.286], [0.338, 0.71, 10.485], [10.255, 9.758, 3.024], [4.544, 5.095, 9.092], [6.689, 2.527, 8.034], [8.576, 10.03, 7.648], [6.733, 9.16, 1.499], [2.777, 6.503, 10.764], [1.514, 9.398, 3.199], [5.877, 6.749, 1.932], [8.011, 6.672, 7.979], [3.963, 8.034, 3.288], [9.032, 6.789, 1.03], [7.083, 1.558, 1.703], [4.815, 0.054, 1.705], [3.357, 2.68, 6.51], [3.903, 5.071, 1.397], [5.692, 11.193, 7.934], [11.099, 6.832, 7.923], [3.855, 0.5, 10.507], [7.627, 4.224, 1.619], [10.305, 4.908, 9.535], [1.908, 6.288, 5.716], [9.484, 9.775, 0.252], [3.953, 9.194, 8.967], [4.755, 2.914, 10.84], [4.544, 2.424, 2.634], [2.18, 0.303, 1.612], [6.741, 8.593, 5.486], [0.194, 5.686, 0.41], [7.745, 11.101, 3.64], [5.106, 7.232, 7.246], [10.847, 0.211, 5.544], [7.56, 5.367, 10.592], [5.205, 10.12, 3.921], [10.132, 4.017, 2.037], [5.439, 1.646, 5.041], [2.411, 6.852, 8.303], [1.903, 4.407, 9.313], [9.951, 2.313, 4.138], [2.184, 0.97, 8.424], [7.375, 8.492, 10.124], [9.544, 1.518, 8.311], [9.082, 2.91, 10.884], [7.321, 0.665, 10.133]], "Y": [[6.898, 2.773, 11.201], [5.559, 4.621, 2.9], [9.52, 0.665, 10.804]]}}, "run_times": ["melt and quench on the learned potential PET-MAD-S 1.6 (with VASP's single points, to correct its pressure), 6 runs (99 to 102 atoms): 8,210 to 12,075 s each on 4 vCPUs (AMD EPYC).", "r²SCAN+rVV10 relaxation in VASP, 6 runs (99 to 102 atoms): 423 to 8,536 s each on 16 vCPUs (AMD EPYC, Intel Xeon).", "r²SCAN response to a field in VASP, 4 runs (99 to 102 atoms): 2,946 to 6,048 s each on 16 vCPUs (AMD EPYC, Intel Xeon).", "r²SCAN+rVV10 force constants in VASP, 4 runs (99 to 102 atoms): 989 to 5,699 s each on 16 vCPUs (AMD EPYC, Intel Xeon).", "r²SCAN+rVV10 elastic constants in VASP, 6 runs (99 to 102 atoms): 2,252 to 5,189 s each on 16 vCPUs (AMD EPYC, Intel Xeon).", "HSE06 levels in VASP, 4 runs (99 to 102 atoms): 387 to 619 s each on 16 vCPUs (AMD EPYC, Intel Xeon).", "r²SCAN optical spectrum in VASP, 4 runs (99 to 102 atoms): 773 to 1,973 s each on 16 vCPUs (AMD EPYC, Intel Xeon)."]}